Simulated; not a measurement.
{"formula": "Ag2InBSe4", "space_group": "I-4", "property": "surface energy and band edges", "of": {"face": "(1 0 1)", "terminations": ["Ag, with Se at 0.33 Å beneath it as cut", "Se, with B at 0.51 Å, Se at 1.03 Å and In at 1.81 Å beneath it as cut"]}, "method": {"name": "r²SCAN on a slab, with HSE06 for the band edges that are marked so", "program": "dft", "known_error": "In our tests on ten faces, ionisation energies were on average 0.4 eV off in HSE06 and 0.8 in r²SCAN, and up to 1.1 and 1.7 too low (MgO), and seven faces' affinities 0.3 and 0.4 eV off on average, and up to 0.9 and 1.2; the surface energy is untested."}, "notes": ["The cut breaks 8.3 Ag–Se (2.62 to 2.71 Å) and 2.8 B–Se (2.08 Å) bonds per nm², for the two new faces together.", "The slab's two sides differ, so its energy and stress are their means, and any pair of numbers is in the order of the terminations.", "The slab is bare and stoichiometric. A learned potential (PET-OMat) chose its cut and starting positions, from which r²SCAN relaxed it, with its middle held. A reconstruction may have been missed.", "The remaining notes are on the crystal's structure and ground state.", "r²SCAN puts Cu's and Ag's filled d levels too high, so such a compound's gap is typically 0.6 to 1.1 eV too narrow, and can close."], "caution": "Some of these results are doubtful; see the notes after them.", "values": {"mean_surface_energy_J_per_m2": 0.25, "ionisation_energy_eV": [5.43, 5.73], "electron_affinity_eV": [4.49, 4.8], "ionisation_energy_hse06_eV": [5.77, 6.11], "electron_affinity_hse06_eV": [4.26, 4.6], "mean_tensile_surface_stress_averaged_over_directions_N_per_m": 0.3, "outer_atoms_move_out_from_slab_middle_A": [{"Ag": -0.79}, {"Se": -0.38}]}, "structure": {"cell": {"a": 5.929, "c": 10.691}, "sites": [["Ag", "2a", 0, 0, 0], ["Ag", "2c", 0, 0.5, 0.25], ["In", "2b", 0, 0, 0.5], ["B", "2d", 0, 0.5, 0.75], ["Se", "8g", 0.2073, 0.2938, 0.8573]], "relaxed_in": "r²SCAN", "starting_structure": "a calculated one, made by putting other elements into a structure from the Materials Project or the Crystallography Open Database and relaxing it with the learned potential PET-OMat", "slab": {"atoms": 32, "thickness_A": 20.7, "surface_cell": {"a": 5.93, "b": 6.79, "gamma": 115.9}}}, "ground_state": {"method": "r²SCAN", "program": "dft", "energy_above_hull_meV_per_atom": 32, "magnetic_order": "none"}, "notes_on_the_results": {"notes": ["Relaxing forms new Ag–Ag bonds of 2.88 Å.", "It moves Ag atoms by up to 1.1 Å, so the values are of a face that has rearranged, and may no longer end as it was cut."]}, "run_times": {"this_property": ["The learned potential PET-OMat, first guess at the structure, which DFT may not use (8 atoms): 12 s on 4 vCPUs (AMD EPYC).", "The learned potential PET-OMat, screening and relaxations of candidate slabs, 3 runs (at most 128 atoms): from 2.2 min (1 face) to 9.1 min (13 faces) on 16 vCPUs (AMD EPYC), summing to 14 min.", "r²SCAN single point, 14 runs: from 23 s (16 atoms, 85 k-points) to 15 min (144 atoms, 20 k-points, cell with vacuum) on 16 vCPUs (AMD EPYC), summing to 33 min.", "r²SCAN single point, 5 runs: from 49 s (8 atoms, 225 k-points) to 63 s (24 atoms, 9 k-points, cell with vacuum) on 4 vCPUs (AMD EPYC), summing to 4.9 min.", "r²SCAN relaxation in a fixed cell, 6 runs (cell with vacuum): from 43 s (24 atoms, 16 k-points, 5 steps) to 3.1 min (72 atoms, 8 k-points, 7 steps) on 16 vCPUs (AMD EPYC), summing to 8.9 min.", "r²SCAN single point with band energies, 3 runs (cell with vacuum): from 88 s (32 atoms, 25 k-points, bands at 29 k-points) to 4.1 min (72 atoms, 10 k-points, bands at 22 k-points) on 16 vCPUs (AMD EPYC), summing to 8.0 min.", "r²SCAN single point with band energies, 2 runs (8 atoms, bands at 1 k-point): 12 s (75 k-points) and 15 s (5×5×5 k-mesh) on 4 vCPUs (AMD EPYC).", "HSE06 single point with band energies (8 atoms, 75 k-points, bands at 1 k-point): 33 s on 16 vCPUs (AMD EPYC).", "HSE06 single point, 2 runs (24 atoms, 9 k-points, cell with vacuum): 6.7 to 11 min each on 16 vCPUs (AMD EPYC).", "HSE06 single point (48 atoms, 6 k-points, cell with vacuum): 38 min on 32 vCPUs (AMD EPYC).", "Together these used 42 vCPU-hours.", "These runs were for 4 cuts of its faces together."]}}